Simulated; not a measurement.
{"formula": "LaCoB", "space_group": "P4/nmm", "property": "electric field gradients and quadrupole couplings", "method": {"name": "r²SCAN+rVV10", "program": "dft", "known_error": "In our tests on 74 crystals, none a known magnet or with a U, 83 quadrupole couplings lay typically 10% from the measured ones, but small ones can be far off, and in four salts with nearly degenerate d orbitals Fe's Mössbauer splittings were mostly 1.6 to 3 times too large."}, "notes": ["The gradients are for atoms at rest. Vzz is the tensor's principal value of largest size. A coupling is the size of eQVzz/h, for the isotope's tabulated quadrupole moment Q (Stone, IAEA, INDC(NDS)-0833, 2021).", "The gradients are those of the magnetic state, whose order, uneven filling of the orbitals or slight distortion can give a site a gradient or an asymmetry that the structure's symmetry forbids. Where it makes a site's atoms differ, the largest is given. An NQR line leaves out the hyperfine field of that order, which would split it."], "caution": "Some of these results are doubtful; see the notes after them.", "structure": {"origin_choice": 2, "cell": {"a": 3.573, "c": 8.345}, "sites": [["La", "2c", 0.25, 0.25, 0.2887], ["Co", "2a", 0.75, 0.25, 0], ["B", "2c", 0.25, 0.25, 0.8926]], "relaxed_in": "r²SCAN+rVV10", "starting_structure": "a calculated one, made by putting other elements into a structure from the Materials Project or the Crystallography Open Database and relaxing it with the learned potential PET-OMat"}, "values": {"sites": {"La": {"Vzz_1e21_V_per_m2": -14.8, "asymmetry": 0.0, "isotope": "139La", "quadrupole_coupling_size_MHz": 73.5, "highest_NQR_line_MHz": 15.7}, "Co": {"Vzz_1e21_V_per_m2": 1.27, "asymmetry": 0.0, "isotope": "59Co", "quadrupole_coupling_size_MHz": 12.9, "highest_NQR_line_MHz": 2.77}, "B": {"Vzz_1e21_V_per_m2": 0.56, "asymmetry": 0.0, "Vzz_axis": "along c", "isotope": "11B", "quadrupole_coupling_size_MHz": 0.551, "highest_NQR_line_MHz": 0.276}}}, "ground_state": {"method": "r²SCAN+rVV10", "program": "dft", "energy_above_hull_meV_per_atom": 0, "magnetic_order": "ferromagnetic", "kind_of_order_is_decided_in_this_method": false}, "notes_on_the_results": {"notes": ["By Löwdin's projections, B's p orbital along the axis of Vzz holds 0.87 electrons, and the two across it 0.89 each on average. These counts move charge from anions to cations, so they compare only between sites with like neighbours, and to about 0.03 electron. In our tests an imbalance of under 0.2 electron followed the gradient poorly.", "At La and Co, a coarser mesh of k-points may change the gradient by up to a quarter, or by 0.04 × 10²¹ V/m² where it is small.", "The remaining notes are on the crystal's structure and ground state.", "DFT often gives a metal weak moments that the real one lacks, so this one's may not be real."]}, "run_times": {"this_property": ["r²SCAN+rVV10 single point with electric field gradients, 2 runs (6 atoms, spin-polarised): 23 s (1,690 k-points) and 39 s (3,584 k-points) on 16 vCPUs (AMD EPYC).", "r²SCAN+rVV10 single point (6 atoms, 784 k-points, spin-polarised): 64 s on 4 vCPUs (AMD EPYC).", "Together these used 21 vCPU-minutes."]}}